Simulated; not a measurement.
{"material": "amorphous Y₀.₇Ti₀.₃O₁.₆₅ on 4H-SiC", "family": "amorphous insulators on GaN and silicon carbide", "design": {"channel": "4H-SiC", "host": "Y", "guest": "Ti", "share": 0.3, "nitrogen": 0}, "what": "one periodic stack of amorphous Y₀.₇Ti₀.₃O₁.₆₅ and 4H-SiC(0001), with two interfaces", "formula": "Ti11Y26C120H24O73Si120", "method": "Quenched from the melt with the learned potential PET-MAD, and partly relaxed in r²SCAN with the channel's inner planes held. The barriers use this stack's line-up, HSE06 edges for the channel, and dielectric-dependent PBE0 edges for the vibrating glass. The channel is two mirrored halves, whose backs are capped with hydrogen and face each other across a gap.", "check_against_measurements": {"summary": "Barriers for holes were compared with 18 photoemission values from three groups, mostly of simple oxides on GaN. A change of insulator within one group's values was 0.63 eV off, against 1.03 eV for predicting no change, but among the metal oxides alone it was hardly better than predicting no change. Barriers for electrons failed the same check (1.6 eV off, no better than no change), and oxynitrides, the interface's own dipole and the other properties are unchecked.", "properties": {"barrier for holes": {"bar": "missed, with an error in a change of 0.63 eV, where 0.5 was allowed and predicting no change gives 1.03", "least_change_taken_as_resolved": "0.65 eV"}}, "failed": {"barrier for electrons": "an error in a change of 1.63 eV, against a bar of 0.50 and 1.60 for predicting no change"}}, "caveats": ["The hybrid's gaps of these glasses can miss those of real films by about 2 eV either way. Silica's is 9.9 eV against a measured 8.9 (Afanas'ev and Stesmans, 2000), and MgO's barriers on GaN are 2.3 eV for holes and 0.1 for electrons, against a measured 1.2 and 2.8 (Supardan and colleagues, 2019)."], "caution": "Some of these results are doubtful; see the notes after them.", "quench_ps": 13.8, "barriers_ev": {"electrons": -0.138, "holes": 2.528}, "r2scan_gap_at_one_k_point_ev": 1.57, "largest_force_left_ev_angstrom": 0.083, "structure_from_learned_potential": {"lattice_angstrom": [[9.228, 5.328, 0.0], [-9.228, 5.328, 0.0], [0.0, 0.0, 44.82]], "sites_fractional": [["Si", 0.9977, 0.5012, 0.6125], ["Si", 0.17, 0.8359, 0.6107], ["Si", 0.0009, 0.0035, 0.6123], ["Si", 0.1629, 0.3332, 0.6111], ["Si", 0.3303, 0.6701, 0.6118], ["Si", 0.3317, 0.1687, 0.6132], ["Si", 0.5, 0.5012, 0.6115], ["Si", 0.6683, 0.8349, 0.6115], ["Si", 0.4982, 1.0, 0.6119], ["Si", 0.6631, 0.3271, 0.6121], ["Si", 0.8276, 0.6625, 0.6112], ["Si", 0.8302, 0.1674, 0.6116], ["C", 0.1649, 0.6674, 0.5973], ["C", 0.3341, 0.0031, 0.5976], ["C", 0.1663, 0.1677, 0.5975], ["C", 0.3321, 0.5025, 0.5984], ["C", 0.4991, 0.834, 0.598], ["C", 0.4991, 0.3333, 0.5982], ["C", 0.6652, 0.6673, 0.5969], ["C", 0.8343, 0.0014, 0.5976], ["C", 0.6629, 0.1639, 0.5971], ["C", 0.8294, 0.4965, 0.598], ["C", 0.999, 0.8331, 0.5988], ["C", 0.9975, 0.3348, 0.5975], ["Si", 0.1663, 0.6666, 0.5553], ["Si", 0.3338, 0.001, 0.5554], ["Si", 0.1665, 0.1667, 0.5555], ["Si", 0.3331, 0.5007, 0.5557], ["Si", 0.4998, 0.8335, 0.5556], ["Si", 0.4998, 0.3331, 0.5557], ["Si", 0.6664, 0.6667, 0.5552], ["Si", 0.8338, 0.0004, 0.5555], ["Si", 0.6657, 0.1661, 0.5553], ["Si", 0.8324, 0.4989, 0.5556], ["Si", 0.9997, 0.8334, 0.5558], ["Si", 0.9994, 0.3335, 0.5555], ["C", 0.1667, 0.5, 0.5413], ["C", 0.3333, 0.8333, 0.5413], ["C", 0.1667, 1.0, 0.5413], ["C", 0.3333, 0.3333, 0.5413], ["C", 0.5, 0.6667, 0.5413], ["C", 0.5, 0.1667, 0.5413], ["C", 0.6667, 0.5, 0.5413], ["C", 0.8333, 0.8333, 0.5413], ["C", 0.6667, 1.0, 0.5413], ["C", 0.8333, 0.3333, 0.5413], ["C", 0.0, 0.6667, 0.5413], ["C", 0.0, 0.1667, 0.5413], ["Si", 0.1667, 0.5, 0.4991], ["Si", 0.3333, 0.8333, 0.4991], ["Si", 0.1667, 1.0, 0.4991], ["Si", 0.3333, 0.3333, 0.4991], ["Si", 0.5, 0.6667, 0.4991], ["Si", 0.5, 0.1667, 0.4991], ["Si", 0.6667, 0.5, 0.4991], ["Si", 0.8333, 0.8333, 0.4991], ["Si", 0.6667, 1.0, 0.4991], ["Si", 0.8333, 0.3333, 0.4991], ["Si", 0.0, 0.6667, 0.4991], ["Si", 0.0, 0.1667, 0.4991], ["C", 0.1667, 0.6667, 0.485], ["C", 0.3333, 0.0, 0.485], ["C", 0.1667, 0.1667, 0.485], ["C", 0.3333, 0.5, 0.485], ["C", 0.5, 0.8333, 0.485], ["C", 0.5, 0.3333, 0.485], ["C", 0.6667, 0.6667, 0.485], ["C", 0.8333, 0.0, 0.485], ["C", 0.6667, 0.1667, 0.485], ["C", 0.8333, 0.5, 0.485], ["C", 0.0, 0.8333, 0.485], ["C", 0.0, 0.3333, 0.485], ["Si", 0.1667, 0.6667, 0.4429], ["Si", 0.3333, 0.0, 0.4429], ["Si", 0.1667, 0.1667, 0.4429], ["Si", 0.3333, 0.5, 0.4429], ["Si", 0.5, 0.8333, 0.4429], ["Si", 0.5, 0.3333, 0.4429], ["Si", 0.6667, 0.6667, 0.4429], ["Si", 0.8333, 0.0, 0.4429], ["Si", 0.6667, 0.1667, 0.4429], ["Si", 0.8333, 0.5, 0.4429], ["Si", 0.0, 0.8333, 0.4429], ["Si", 0.0, 0.3333, 0.4429], ["C", 1.0, 0.5, 0.429], ["C", 0.1667, 0.8333, 0.429], ["C", 0.0, 0.0, 0.429], ["C", 0.1667, 0.3333, 0.429], ["C", 0.3333, 0.6667, 0.429], ["C", 0.3333, 0.1667, 0.429], ["C", 0.5, 0.5, 0.429], ["C", 0.6667, 0.8333, 0.429], ["C", 0.5, 1.0, 0.429], ["C", 0.6667, 0.3333, 0.429], ["C", 0.8333, 0.6667, 0.429], ["C", 0.8333, 0.1667, 0.429], ["Si", 1.0, 0.5, 0.3867], ["Si", 0.1667, 0.8333, 0.3867], ["Si", 0.0, 0.0, 0.3867], ["Si", 0.1667, 0.3333, 0.3867], ["Si", 0.3333, 0.6667, 0.3867], ["Si", 0.3333, 0.1667, 0.3867], ["Si", 0.5, 0.5, 0.3867], ["Si", 0.6667, 0.8333, 0.3867], ["Si", 0.5, 1.0, 0.3867], ["Si", 0.6667, 0.3333, 0.3867], ["Si", 0.8333, 0.6667, 0.3867], ["Si", 0.8333, 0.1667, 0.3867], ["C", 0.1667, 0.6667, 0.3726], ["C", 0.3333, 0.0, 0.3726], ["C", 0.1667, 0.1667, 0.3726], ["C", 0.3333, 0.5, 0.3726], ["C", 0.5, 0.8333, 0.3726], ["C", 0.5, 0.3333, 0.3726], ["C", 0.6667, 0.6667, 0.3726], ["C", 0.8333, 0.0, 0.3726], ["C", 0.6667, 0.1667, 0.3726], ["C", 0.8333, 0.5, 0.3726], ["C", 0.0, 0.8333, 0.3726], ["C", 0.0, 0.3333, 0.3726], ["H", 0.1667, 0.6667, 0.3488], ["H", 0.3333, 0.0, 0.3488], ["H", 0.1667, 0.1667, 0.3488], ["H", 0.3333, 0.5, 0.3488], ["H", 0.5, 0.8333, 0.3488], ["H", 0.5, 0.3333, 0.3488], ["H", 0.6667, 0.6667, 0.3488], ["H", 0.8333, 0.0, 0.3488], ["H", 0.6667, 0.1667, 0.3488], ["H", 0.8333, 0.5, 0.3488], ["H", 0.0, 0.8333, 0.3488], ["H", 0.0, 0.3333, 0.3488], ["Si", 0.9992, 0.4979, 0.9992], ["Si", 0.1682, 0.8282, 0.9984], ["Si", 0.0032, 0.9969, 0.9988], ["Si", 0.1649, 0.3319, 0.9988], ["Si", 0.3382, 0.6691, 0.9992], ["Si", 0.3369, 0.1675, 0.0], ["Si", 0.501, 0.498, 0.9986], ["Si", 0.6745, 0.8318, 0.0001], ["Si", 0.4997, 0.0024, 0.0012], ["Si", 0.6632, 0.3297, 0.9997], ["Si", 0.8363, 0.6666, 0.9994], ["Si", 0.8256, 0.1623, 0.0009], ["C", 0.1688, 0.6646, 0.0136], ["C", 0.3311, 0.9979, 0.0137], ["C", 0.1681, 0.1663, 0.0127], ["C", 0.3338, 0.499, 0.0125], ["C", 0.505, 0.8356, 0.0133], ["C", 0.5, 0.3334, 0.0143], ["C", 0.6675, 0.6628, 0.0137], ["C", 0.838, 0.0001, 0.014], ["C", 0.6639, 0.1666, 0.0152], ["C", 0.832, 0.4976, 0.0131], ["C", 0.003, 0.832, 0.0133], ["C", 0.9979, 0.3301, 0.0133], ["Si", 0.167, 0.6664, 0.0557], ["Si", 0.3325, 0.9994, 0.056], ["Si", 0.1667, 0.1666, 0.0556], ["Si", 0.3333, 0.4997, 0.0555], ["Si", 0.5008, 0.8337, 0.0559], ["Si", 0.5001, 0.3337, 0.0562], ["Si", 0.6667, 0.6656, 0.0559], ["Si", 0.8345, 0.0, 0.0561], ["Si", 0.6662, 0.1669, 0.0567], ["Si", 0.8329, 0.4996, 0.0557], ["Si", 0.0006, 0.8331, 0.0557], ["Si", 0.9999, 0.333, 0.0558], ["C", 0.1667, 0.5, 0.0701], ["C", 0.3333, 0.8333, 0.0701], ["C", 0.1667, 1.0, 0.0701], ["C", 0.3333, 0.3333, 0.0701], ["C", 0.5, 0.6667, 0.0701], ["C", 0.5, 0.1667, 0.0701], ["C", 0.6667, 0.5, 0.0701], ["C", 0.8333, 0.8333, 0.0701], ["C", 0.6667, 1.0, 0.0701], ["C", 0.8333, 0.3333, 0.0701], ["C", 0.0, 0.6667, 0.0701], ["C", 0.0, 0.1667, 0.0701], ["Si", 0.1667, 0.5, 0.1124], ["Si", 0.3333, 0.8333, 0.1124], ["Si", 0.1667, 1.0, 0.1124], ["Si", 0.3333, 0.3333, 0.1124], ["Si", 0.5, 0.6667, 0.1124], ["Si", 0.5, 0.1667, 0.1124], ["Si", 0.6667, 0.5, 0.1124], ["Si", 0.8333, 0.8333, 0.1124], ["Si", 0.6667, 1.0, 0.1124], ["Si", 0.8333, 0.3333, 0.1124], ["Si", 0.0, 0.6667, 0.1124], ["Si", 0.0, 0.1667, 0.1124], ["C", 0.1667, 0.6667, 0.1264], ["C", 0.3333, 0.0, 0.1264], ["C", 0.1667, 0.1667, 0.1264], ["C", 0.3333, 0.5, 0.1264], ["C", 0.5, 0.8333, 0.1264], ["C", 0.5, 0.3333, 0.1264], ["C", 0.6667, 0.6667, 0.1264], ["C", 0.8333, 0.0, 0.1264], ["C", 0.6667, 0.1667, 0.1264], ["C", 0.8333, 0.5, 0.1264], ["C", 0.0, 0.8333, 0.1264], ["C", 0.0, 0.3333, 0.1264], ["Si", 0.1667, 0.6667, 0.1685], ["Si", 0.3333, 0.0, 0.1685], ["Si", 0.1667, 0.1667, 0.1685], ["Si", 0.3333, 0.5, 0.1685], ["Si", 0.5, 0.8333, 0.1685], ["Si", 0.5, 0.3333, 0.1685], ["Si", 0.6667, 0.6667, 0.1685], ["Si", 0.8333, 0.0, 0.1685], ["Si", 0.6667, 0.1667, 0.1685], ["Si", 0.8333, 0.5, 0.1685], ["Si", 0.0, 0.8333, 0.1685], ["Si", 0.0, 0.3333, 0.1685], ["C", 1.0, 0.5, 0.1825], ["C", 0.1667, 0.8333, 0.1825], ["C", 0.0, 0.0, 0.1825], ["C", 0.1667, 0.3333, 0.1825], ["C", 0.3333, 0.6667, 0.1825], ["C", 0.3333, 0.1667, 0.1825], ["C", 0.5, 0.5, 0.1825], ["C", 0.6667, 0.8333, 0.1825], ["C", 0.5, 1.0, 0.1825], ["C", 0.6667, 0.3333, 0.1825], ["C", 0.8333, 0.6667, 0.1825], ["C", 0.8333, 0.1667, 0.1825], ["Si", 1.0, 0.5, 0.2247], ["Si", 0.1667, 0.8333, 0.2247], ["Si", 0.0, 0.0, 0.2247], ["Si", 0.1667, 0.3333, 0.2247], ["Si", 0.3333, 0.6667, 0.2247], ["Si", 0.3333, 0.1667, 0.2247], ["Si", 0.5, 0.5, 0.2247], ["Si", 0.6667, 0.8333, 0.2247], ["Si", 0.5, 1.0, 0.2247], ["Si", 0.6667, 0.3333, 0.2247], ["Si", 0.8333, 0.6667, 0.2247], ["Si", 0.8333, 0.1667, 0.2247], ["C", 0.1667, 0.6667, 0.2388], ["C", 0.3333, 0.0, 0.2388], ["C", 0.1667, 0.1667, 0.2388], ["C", 0.3333, 0.5, 0.2388], ["C", 0.5, 0.8333, 0.2388], ["C", 0.5, 0.3333, 0.2388], ["C", 0.6667, 0.6667, 0.2388], ["C", 0.8333, 0.0, 0.2388], ["C", 0.6667, 0.1667, 0.2388], ["C", 0.8333, 0.5, 0.2388], ["C", 0.0, 0.8333, 0.2388], ["C", 0.0, 0.3333, 0.2388], ["H", 0.1667, 0.6667, 0.2627], ["H", 0.3333, 0.0, 0.2627], ["H", 0.1667, 0.1667, 0.2627], ["H", 0.3333, 0.5, 0.2627], ["H", 0.5, 0.8333, 0.2627], ["H", 0.5, 0.3333, 0.2627], ["H", 0.6667, 0.6667, 0.2627], ["H", 0.8333, 0.0, 0.2627], ["H", 0.6667, 0.1667, 0.2627], ["H", 0.8333, 0.5, 0.2627], ["H", 0.0, 0.8333, 0.2627], ["H", 0.0, 0.3333, 0.2627], ["Y", 0.3804, 0.5123, 0.7435], ["Y", 0.5577, 0.3811, 0.8571], ["O", 0.5266, 0.3086, 0.8016], ["O", 0.6438, 0.3157, 0.963], ["O", 0.5056, 0.0188, 0.9066], ["O", 0.6703, 0.8347, 0.6478], ["Y", 0.3002, 0.2869, 0.804], ["O", 0.107, 0.8076, 0.8177], ["O", 0.0889, 0.1644, 0.8954], ["O", 0.0014, 0.4991, 0.9633], ["Ti", 0.0771, 0.8781, 0.7845], ["O", 0.1868, 0.8443, 0.6477], ["O", 0.5087, 0.5086, 0.6479], ["Y", 0.889, 0.9935, 0.865], ["O", 0.7719, 0.0054, 0.9039], ["O", 0.0089, 0.9944, 0.9614], ["O", 0.0044, 0.5117, 0.6485], ["O", 0.4424, 0.9857, 0.704], ["O", 0.3123, 0.1171, 0.911], ["Y", 0.8949, 0.2504, 0.7415], ["Y", 0.1136, 0.4595, 0.6822], ["O", 0.4232, 0.7427, 0.9021], ["Y", 0.6731, 0.6668, 0.8048], ["Y", 0.7629, 0.7787, 0.7352], ["Ti", 0.1864, 0.7054, 0.7354], ["O", 0.3154, 0.7761, 0.7654], ["O", 0.0414, 0.7292, 0.7572], ["Y", 0.75, 0.3449, 0.8075], ["O", 0.9165, 0.208, 0.8551], ["O", 0.1683, 0.8177, 0.9617], ["O", 0.049, 0.1272, 0.8118], ["O", 0.2408, 0.4575, 0.9036], ["O", 0.3005, 0.4387, 0.6981], ["Y", 0.5626, 0.8788, 0.9372], ["O", 0.5462, 0.2683, 0.7043], ["O", 0.3141, 0.2312, 0.8522], ["O", 0.1701, 0.7423, 0.8952], ["O", 0.6904, 0.8298, 0.9643], ["Ti", 0.0772, 0.3196, 0.8804], ["O", 0.9426, 0.9268, 0.706], ["O", 0.0381, 0.9085, 0.8745], ["O", 0.8768, 0.2251, 0.7936], ["O", 0.3542, 0.1774, 0.9631], ["O", 0.7235, 0.1517, 0.7059], ["Y", 0.2017, 0.215, 0.6817], ["Ti", 0.8681, 0.5508, 0.7444], ["O", 0.7947, 0.0161, 0.756], ["Y", 0.3314, 0.3418, 0.9292], ["O", 0.3334, 0.9909, 0.8567], ["Ti", 0.4854, 0.1504, 0.9366], ["Y", 0.1691, 0.5846, 0.9319], ["O", 0.481, 0.5181, 0.8291], ["O", 0.5127, 0.4868, 0.8962], ["O", 0.846, 0.6738, 0.9627], ["Y", 0.979, 0.6648, 0.8571], ["Y", 0.6905, 0.5105, 0.9313], ["O", 0.501, 0.4882, 0.9616], ["Y", 0.9515, 0.1415, 0.9384], ["Ti", 0.2327, 0.0696, 0.874], ["O", 0.5403, 0.0565, 0.7782], ["Y", 0.7319, 0.1949, 0.888], ["O", 0.0132, 0.2362, 0.7025], ["Ti", 0.8673, 0.0306, 0.7953], ["Ti", 0.0518, 0.3604, 0.8144], ["O", 0.9858, 0.4834, 0.8234], ["Y", 0.3974, 0.5833, 0.8669], ["Y", 0.8263, 0.0237, 0.6804], ["O", 0.5799, 0.5806, 0.7122], ["O", 0.3847, 0.7809, 0.8461], ["O", 0.326, 0.6847, 0.6493], ["O", 0.1889, 0.4152, 0.8461], ["O", 0.6532, 0.3068, 0.6491], ["O", 0.6048, 0.2937, 0.9086], ["O", 0.1826, 0.4101, 0.7841], ["O", 0.0413, 0.5085, 0.7304], ["O", 0.3267, 0.1714, 0.6494], ["Y", 0.6523, 0.4764, 0.6793], ["O", 0.4868, 0.9942, 0.6495], ["O", 0.7539, 0.5916, 0.7665], ["Y", 0.9932, 0.8062, 0.6758], ["O", 0.7967, 0.1462, 0.965], ["O", 0.3581, 0.3137, 0.7555], ["O", 0.3527, 0.6825, 0.9626], ["O", 0.3223, 0.6967, 0.7069], ["Y", 0.4952, 0.2178, 0.7553], ["Y", 0.021, 0.8228, 0.9304], ["O", 0.5628, 0.7152, 0.7659], ["O", 0.8154, 0.1646, 0.6472], ["O", 0.9586, 0.3412, 0.9073], ["O", 0.2574, 0.0346, 0.781], ["O", 0.8722, 0.6369, 0.9015], ["O", 0.6412, 0.8558, 0.7065], ["O", 0.7623, 0.354, 0.7548], ["O", 0.1576, 0.3317, 0.6473], ["O", 0.496, 0.0148, 0.9641], ["O", 0.6614, 0.2483, 0.8493], ["Ti", 0.5903, 0.1532, 0.6816], ["O", 0.7678, 0.5608, 0.8348], ["Y", 0.3651, 0.9222, 0.8094], ["Y", 0.5464, 0.9088, 0.7442], ["Y", 0.4963, 0.6694, 0.6783], ["O", 0.1591, 0.3248, 0.9614], ["O", 0.7515, 0.9012, 0.8247], ["O", 0.1673, 0.8086, 0.7032], ["O", 0.9013, 0.8724, 0.7816], ["Ti", 0.3228, 0.8441, 0.677], ["Ti", 0.3601, 0.8544, 0.8816], ["O", 0.8169, 0.652, 0.6477], ["O", 0.8489, 0.6111, 0.7082], ["O", 0.005, 0.0064, 0.6494]]}, "structure_after_r2scan": {"lattice_angstrom": [[9.228, 5.328, 0.0], [-9.228, 5.328, 0.0], [0.0, 0.0, 44.82]], "sites_fractional": [["Si", 0.9978, 0.5015, 0.6126], ["Si", 0.1702, 0.836, 0.6102], ["Si", 0.0006, 0.0036, 0.6121], ["Si", 0.1629, 0.3334, 0.611], ["Si", 0.3307, 0.6701, 0.6115], ["Si", 0.3315, 0.1686, 0.613], ["Si", 0.5003, 0.5011, 0.6116], ["Si", 0.6683, 0.8353, 0.6114], ["Si", 0.4979, 0.0004, 0.6113], ["Si", 0.6631, 0.3276, 0.612], ["Si", 0.8278, 0.6629, 0.6113], ["Si", 0.8297, 0.1679, 0.6118], ["C", 0.1651, 0.6674, 0.5973], ["C", 0.3338, 0.0034, 0.5974], ["C", 0.1662, 0.168, 0.5976], ["C", 0.3324, 0.5024, 0.5985], ["C", 0.4993, 0.8342, 0.598], ["C", 0.499, 0.3335, 0.5982], ["C", 0.6654, 0.6676, 0.5971], ["C", 0.834, 0.002, 0.5977], ["C", 0.6632, 0.1646, 0.5972], ["C", 0.8296, 0.4972, 0.5981], ["C", 0.999, 0.8332, 0.5989], ["C", 0.9974, 0.3348, 0.5977], ["Si", 0.1663, 0.6664, 0.5552], ["Si", 0.3338, 0.0011, 0.5553], ["Si", 0.1665, 0.1667, 0.5555], ["Si", 0.3333, 0.5007, 0.5557], ["Si", 0.4998, 0.8335, 0.5555], ["Si", 0.4998, 0.3332, 0.5557], ["Si", 0.6664, 0.6667, 0.5552], ["Si", 0.8338, 0.0006, 0.5556], ["Si", 0.6658, 0.1662, 0.5552], ["Si", 0.8323, 0.4989, 0.5557], ["Si", 0.9997, 0.8333, 0.5557], ["Si", 0.9992, 0.3334, 0.5556], ["C", 0.1667, 0.5, 0.5413], ["C", 0.3333, 0.8333, 0.5413], ["C", 0.1667, 1.0, 0.5413], ["C", 0.3333, 0.3333, 0.5413], ["C", 0.5, 0.6667, 0.5413], ["C", 0.5, 0.1667, 0.5413], ["C", 0.6667, 0.5, 0.5413], ["C", 0.8333, 0.8333, 0.5413], ["C", 0.6667, 1.0, 0.5413], ["C", 0.8333, 0.3333, 0.5413], ["C", 0.0, 0.6667, 0.5413], ["C", 0.0, 0.1667, 0.5413], ["Si", 0.1667, 0.5, 0.4991], ["Si", 0.3333, 0.8333, 0.4991], ["Si", 0.1667, 1.0, 0.4991], ["Si", 0.3333, 0.3333, 0.4991], ["Si", 0.5, 0.6667, 0.4991], ["Si", 0.5, 0.1667, 0.4991], ["Si", 0.6667, 0.5, 0.4991], ["Si", 0.8333, 0.8333, 0.4991], ["Si", 0.6667, 1.0, 0.4991], ["Si", 0.8333, 0.3333, 0.4991], ["Si", 0.0, 0.6667, 0.4991], ["Si", 0.0, 0.1667, 0.4991], ["C", 0.1667, 0.6667, 0.485], ["C", 0.3333, 0.0, 0.485], ["C", 0.1667, 0.1667, 0.485], ["C", 0.3333, 0.5, 0.485], ["C", 0.5, 0.8333, 0.485], ["C", 0.5, 0.3333, 0.485], ["C", 0.6667, 0.6667, 0.485], ["C", 0.8333, 0.0, 0.485], ["C", 0.6667, 0.1667, 0.485], ["C", 0.8333, 0.5, 0.485], ["C", 0.0, 0.8333, 0.485], ["C", 0.0, 0.3333, 0.485], ["Si", 0.1667, 0.6667, 0.4429], ["Si", 0.3333, 0.0, 0.4429], ["Si", 0.1667, 0.1667, 0.4429], ["Si", 0.3333, 0.5, 0.4429], ["Si", 0.5, 0.8333, 0.4429], ["Si", 0.5, 0.3333, 0.4429], ["Si", 0.6667, 0.6667, 0.4429], ["Si", 0.8333, 0.0, 0.4429], ["Si", 0.6667, 0.1667, 0.4429], ["Si", 0.8333, 0.5, 0.4429], ["Si", 0.0, 0.8333, 0.4429], ["Si", 0.0, 0.3333, 0.4429], ["C", 1.0, 0.5, 0.429], ["C", 0.1667, 0.8333, 0.429], ["C", 0.0, 0.0, 0.429], ["C", 0.1667, 0.3333, 0.429], ["C", 0.3333, 0.6667, 0.429], ["C", 0.3333, 0.1667, 0.429], ["C", 0.5, 0.5, 0.429], ["C", 0.6667, 0.8333, 0.429], ["C", 0.5, 1.0, 0.429], ["C", 0.6667, 0.3333, 0.429], ["C", 0.8333, 0.6667, 0.429], ["C", 0.8333, 0.1667, 0.429], ["Si", 1.0, 0.5, 0.3867], ["Si", 0.1667, 0.8333, 0.3867], ["Si", 0.0, 0.0, 0.3867], ["Si", 0.1667, 0.3333, 0.3867], ["Si", 0.3333, 0.6667, 0.3867], ["Si", 0.3333, 0.1667, 0.3867], ["Si", 0.5, 0.5, 0.3867], ["Si", 0.6667, 0.8333, 0.3867], ["Si", 0.5, 1.0, 0.3867], ["Si", 0.6667, 0.3333, 0.3867], ["Si", 0.8333, 0.6667, 0.3867], ["Si", 0.8333, 0.1667, 0.3867], ["C", 0.1667, 0.6667, 0.3726], ["C", 0.3333, 0.0, 0.3726], ["C", 0.1667, 0.1667, 0.3726], ["C", 0.3333, 0.5, 0.3726], ["C", 0.5, 0.8333, 0.3726], ["C", 0.5, 0.3333, 0.3726], ["C", 0.6667, 0.6667, 0.3726], ["C", 0.8333, 0.0, 0.3726], ["C", 0.6667, 0.1667, 0.3726], ["C", 0.8333, 0.5, 0.3726], ["C", 0.0, 0.8333, 0.3726], ["C", 0.0, 0.3333, 0.3726], ["H", 0.1667, 0.6667, 0.3488], ["H", 0.3333, 0.0, 0.3488], ["H", 0.1667, 0.1667, 0.3488], ["H", 0.3333, 0.5, 0.3488], ["H", 0.5, 0.8333, 0.3488], ["H", 0.5, 0.3333, 0.3488], ["H", 0.6667, 0.6667, 0.3488], ["H", 0.8333, 0.0, 0.3488], ["H", 0.6667, 0.1667, 0.3488], ["H", 0.8333, 0.5, 0.3488], ["H", 0.0, 0.8333, 0.3488], ["H", 0.0, 0.3333, 0.3488], ["Si", 0.9998, 0.4977, 0.9991], ["Si", 0.1679, 0.8283, 0.9986], ["Si", 0.0027, 0.9977, 0.9992], ["Si", 0.166, 0.3323, 0.9992], ["Si", 0.3383, 0.6693, 0.9993], ["Si", 0.3371, 0.1679, 0.0003], ["Si", 0.5015, 0.498, 0.9989], ["Si", 0.6741, 0.831, 0.0001], ["Si", 0.4995, 0.0026, 0.0015], ["Si", 0.6638, 0.33, 0.0002], ["Si", 0.8365, 0.667, 0.9997], ["Si", 0.8253, 0.1617, 0.001], ["C", 0.1688, 0.6646, 0.0136], ["C", 0.331, 0.998, 0.0137], ["C", 0.1685, 0.1664, 0.0129], ["C", 0.3344, 0.4995, 0.0126], ["C", 0.5049, 0.8358, 0.0132], ["C", 0.5005, 0.3334, 0.0145], ["C", 0.6677, 0.6629, 0.0138], ["C", 0.8372, 0.9997, 0.0141], ["C", 0.6642, 0.1666, 0.0153], ["C", 0.8328, 0.498, 0.0131], ["C", 0.003, 0.8326, 0.0134], ["C", 0.998, 0.3298, 0.0132], ["Si", 0.167, 0.6663, 0.0557], ["Si", 0.3323, 0.9993, 0.0561], ["Si", 0.1668, 0.1665, 0.0557], ["Si", 0.3333, 0.4998, 0.0555], ["Si", 0.5009, 0.8339, 0.0559], ["Si", 0.5002, 0.3337, 0.0562], ["Si", 0.6666, 0.6655, 0.0559], ["Si", 0.8344, 0.9999, 0.0561], ["Si", 0.6662, 0.1669, 0.0568], ["Si", 0.8329, 0.4994, 0.0557], ["Si", 0.0006, 0.8332, 0.0558], ["Si", 0.9998, 0.3327, 0.0557], ["C", 0.1667, 0.5, 0.0701], ["C", 0.3333, 0.8333, 0.0701], ["C", 0.1667, 1.0, 0.0701], ["C", 0.3333, 0.3333, 0.0701], ["C", 0.5, 0.6667, 0.0701], ["C", 0.5, 0.1667, 0.0701], ["C", 0.6667, 0.5, 0.0701], ["C", 0.8333, 0.8333, 0.0701], ["C", 0.6667, 1.0, 0.0701], ["C", 0.8333, 0.3333, 0.0701], ["C", 0.0, 0.6667, 0.0701], ["C", 0.0, 0.1667, 0.0701], ["Si", 0.1667, 0.5, 0.1124], ["Si", 0.3333, 0.8333, 0.1124], ["Si", 0.1667, 1.0, 0.1124], ["Si", 0.3333, 0.3333, 0.1124], ["Si", 0.5, 0.6667, 0.1124], ["Si", 0.5, 0.1667, 0.1124], ["Si", 0.6667, 0.5, 0.1124], ["Si", 0.8333, 0.8333, 0.1124], ["Si", 0.6667, 1.0, 0.1124], ["Si", 0.8333, 0.3333, 0.1124], ["Si", 0.0, 0.6667, 0.1124], ["Si", 0.0, 0.1667, 0.1124], ["C", 0.1667, 0.6667, 0.1264], ["C", 0.3333, 0.0, 0.1264], ["C", 0.1667, 0.1667, 0.1264], ["C", 0.3333, 0.5, 0.1264], ["C", 0.5, 0.8333, 0.1264], ["C", 0.5, 0.3333, 0.1264], ["C", 0.6667, 0.6667, 0.1264], ["C", 0.8333, 0.0, 0.1264], ["C", 0.6667, 0.1667, 0.1264], ["C", 0.8333, 0.5, 0.1264], ["C", 0.0, 0.8333, 0.1264], ["C", 0.0, 0.3333, 0.1264], ["Si", 0.1667, 0.6667, 0.1685], ["Si", 0.3333, 0.0, 0.1685], ["Si", 0.1667, 0.1667, 0.1685], ["Si", 0.3333, 0.5, 0.1685], ["Si", 0.5, 0.8333, 0.1685], ["Si", 0.5, 0.3333, 0.1685], ["Si", 0.6667, 0.6667, 0.1685], ["Si", 0.8333, 0.0, 0.1685], ["Si", 0.6667, 0.1667, 0.1685], ["Si", 0.8333, 0.5, 0.1685], ["Si", 0.0, 0.8333, 0.1685], ["Si", 0.0, 0.3333, 0.1685], ["C", 1.0, 0.5, 0.1825], ["C", 0.1667, 0.8333, 0.1825], ["C", 0.0, 0.0, 0.1825], ["C", 0.1667, 0.3333, 0.1825], ["C", 0.3333, 0.6667, 0.1825], ["C", 0.3333, 0.1667, 0.1825], ["C", 0.5, 0.5, 0.1825], ["C", 0.6667, 0.8333, 0.1825], ["C", 0.5, 1.0, 0.1825], ["C", 0.6667, 0.3333, 0.1825], ["C", 0.8333, 0.6667, 0.1825], ["C", 0.8333, 0.1667, 0.1825], ["Si", 1.0, 0.5, 0.2247], ["Si", 0.1667, 0.8333, 0.2247], ["Si", 0.0, 0.0, 0.2247], ["Si", 0.1667, 0.3333, 0.2247], ["Si", 0.3333, 0.6667, 0.2247], ["Si", 0.3333, 0.1667, 0.2247], ["Si", 0.5, 0.5, 0.2247], ["Si", 0.6667, 0.8333, 0.2247], ["Si", 0.5, 1.0, 0.2247], ["Si", 0.6667, 0.3333, 0.2247], ["Si", 0.8333, 0.6667, 0.2247], ["Si", 0.8333, 0.1667, 0.2247], ["C", 0.1667, 0.6667, 0.2388], ["C", 0.3333, 0.0, 0.2388], ["C", 0.1667, 0.1667, 0.2388], ["C", 0.3333, 0.5, 0.2388], ["C", 0.5, 0.8333, 0.2388], ["C", 0.5, 0.3333, 0.2388], ["C", 0.6667, 0.6667, 0.2388], ["C", 0.8333, 0.0, 0.2388], ["C", 0.6667, 0.1667, 0.2388], ["C", 0.8333, 0.5, 0.2388], ["C", 0.0, 0.8333, 0.2388], ["C", 0.0, 0.3333, 0.2388], ["H", 0.1667, 0.6667, 0.2627], ["H", 0.3333, 0.0, 0.2627], ["H", 0.1667, 0.1667, 0.2627], ["H", 0.3333, 0.5, 0.2627], ["H", 0.5, 0.8333, 0.2627], ["H", 0.5, 0.3333, 0.2627], ["H", 0.6667, 0.6667, 0.2627], ["H", 0.8333, 0.0, 0.2627], ["H", 0.6667, 0.1667, 0.2627], ["H", 0.8333, 0.5, 0.2627], ["H", 0.0, 0.8333, 0.2627], ["H", 0.0, 0.3333, 0.2627], ["Y", 0.3882, 0.5188, 0.7431], ["Y", 0.5669, 0.3905, 0.8576], ["O", 0.5362, 0.3178, 0.8025], ["O", 0.6445, 0.3155, 0.9632], ["O", 0.5095, 0.0245, 0.9069], ["O", 0.6706, 0.8363, 0.6478], ["Y", 0.3116, 0.3003, 0.8048], ["O", 0.1145, 0.8148, 0.8173], ["O", 0.0934, 0.1733, 0.8957], ["O", 0.0025, 0.498, 0.9632], ["Ti", 0.0862, 0.8857, 0.7839], ["O", 0.1879, 0.8437, 0.6474], ["O", 0.5093, 0.5078, 0.6482], ["Y", 0.8955, 0.0018, 0.8658], ["O", 0.7755, 0.01, 0.9043], ["O", 0.0081, 0.9974, 0.9616], ["O", 0.0042, 0.5121, 0.6487], ["O", 0.4477, 0.9855, 0.7032], ["O", 0.3192, 0.1252, 0.9109], ["Y", 0.8983, 0.2546, 0.7411], ["Y", 0.1168, 0.4614, 0.6815], ["O", 0.4284, 0.7492, 0.9023], ["Y", 0.6814, 0.6775, 0.805], ["Y", 0.7707, 0.7839, 0.7351], ["Ti", 0.1946, 0.7106, 0.7348], ["O", 0.3236, 0.7855, 0.765], ["O", 0.0497, 0.7382, 0.7564], ["Y", 0.7616, 0.359, 0.8078], ["O", 0.9208, 0.2138, 0.8555], ["O", 0.1673, 0.8176, 0.9618], ["O", 0.0594, 0.1422, 0.8117], ["O", 0.2443, 0.4655, 0.904], ["O", 0.3034, 0.4407, 0.6984], ["Y", 0.5671, 0.8843, 0.9377], ["O", 0.5489, 0.2684, 0.7044], ["O", 0.3221, 0.24, 0.8528], ["O", 0.1767, 0.7497, 0.8949], ["O", 0.689, 0.8273, 0.9643], ["Ti", 0.0812, 0.3276, 0.8806], ["O", 0.9508, 0.9321, 0.7061], ["O", 0.0447, 0.9168, 0.8747], ["O", 0.8875, 0.2375, 0.7937], ["O", 0.3546, 0.1778, 0.9632], ["O", 0.725, 0.1517, 0.7066], ["Y", 0.2038, 0.2166, 0.6813], ["Ti", 0.8762, 0.5584, 0.7444], ["O", 0.8029, 0.0236, 0.7566], ["Y", 0.3338, 0.3468, 0.9294], ["O", 0.3409, 0.9982, 0.8566], ["Ti", 0.4897, 0.1557, 0.9376], ["Y", 0.1714, 0.5933, 0.9322], ["O", 0.4892, 0.5265, 0.8294], ["O", 0.518, 0.4957, 0.8965], ["O", 0.8477, 0.675, 0.963], ["Y", 0.9871, 0.6768, 0.8574], ["Y", 0.6933, 0.5144, 0.9315], ["O", 0.5026, 0.4882, 0.9619], ["Y", 0.9562, 0.1495, 0.9387], ["Ti", 0.2407, 0.0764, 0.8741], ["O", 0.5482, 0.0643, 0.7782], ["Y", 0.7359, 0.2012, 0.8885], ["O", 0.015, 0.2387, 0.7023], ["Ti", 0.8778, 0.0416, 0.7956], ["Ti", 0.063, 0.3729, 0.8141], ["O", 0.9964, 0.4951, 0.8241], ["Y", 0.4034, 0.5898, 0.8674], ["Y", 0.8305, 0.0256, 0.6798], ["O", 0.5851, 0.584, 0.7123], ["O", 0.3944, 0.7897, 0.8463], ["O", 0.3278, 0.6846, 0.6494], ["O", 0.1955, 0.4217, 0.8464], ["O", 0.6535, 0.3079, 0.6491], ["O", 0.6095, 0.3001, 0.9086], ["O", 0.1962, 0.426, 0.7846], ["O", 0.0477, 0.5143, 0.7307], ["O", 0.326, 0.1701, 0.6494], ["Y", 0.6555, 0.4775, 0.679], ["O", 0.4866, 0.9943, 0.6491], ["O", 0.7645, 0.6007, 0.7671], ["Y", 0.9969, 0.8089, 0.6753], ["O", 0.7955, 0.1431, 0.965], ["O", 0.3685, 0.3239, 0.7568], ["O", 0.3531, 0.6839, 0.9627], ["O", 0.3288, 0.7006, 0.7069], ["Y", 0.5041, 0.2269, 0.7562], ["Y", 0.0212, 0.8283, 0.9314], ["O", 0.5715, 0.7232, 0.7658], ["O", 0.8137, 0.1653, 0.6476], ["O", 0.9613, 0.3476, 0.9074], ["O", 0.2665, 0.0426, 0.7811], ["O", 0.8759, 0.644, 0.9018], ["O", 0.649, 0.8587, 0.7068], ["O", 0.7694, 0.362, 0.7549], ["O", 0.1583, 0.3327, 0.6474], ["O", 0.4956, 0.0163, 0.9642], ["O", 0.6742, 0.2619, 0.8496], ["Ti", 0.593, 0.1535, 0.6815], ["O", 0.7756, 0.5716, 0.8353], ["Y", 0.3722, 0.9275, 0.8091], ["Y", 0.5545, 0.9161, 0.7439], ["Y", 0.5012, 0.6722, 0.678], ["O", 0.1618, 0.3254, 0.9618], ["O", 0.7621, 0.9112, 0.825], ["O", 0.1739, 0.8129, 0.7027], ["O", 0.912, 0.8832, 0.7819], ["Ti", 0.3262, 0.8458, 0.6755], ["Ti", 0.3671, 0.8612, 0.8817], ["O", 0.8183, 0.6538, 0.648], ["O", 0.8526, 0.6162, 0.7084], ["O", 0.0049, 0.0067, 0.6493]]}, "definitions": "The barrier for holes is the channel's valence edge less the insulator's, and that for electrons is the insulator's conduction edge less the channel's. By our own rule, the glass's valence edge passes over one filled level for every 20 anions, which in oxides usually puts it 0.2 to 0.7 eV under the highest, and with nitrogen can put it further. Its conduction edge passes over up to as many empty levels that are spread over fewer than ten atoms.", "notes_on_the_results": {"known_limit": "Against 12 measured cases on GaN and SiC, ten of this method's conduction edges were within about 0.8 eV, as often high as low. MgO's was about 3 eV too low, and that of an oxide of Al and Ti 1.5 eV too high. So a change in the barrier for electrons between insulators was no better than predicting none. "}, "run_times": ["r²SCAN and HSE06 on the channel's crystal (8 atoms): 8 s on 16 vCPUs (Intel Xeon).", "melt, quench and vibrations of the glass with PET-MAD, 6 runs (98 atoms): 1,587 to 1,662 s each on 4 vCPUs (AMD EPYC).", "r²SCAN relaxation of the glass in the DFT code, 6 runs (98 atoms): 84 to 285 s each on 16 vCPUs (AMD EPYC).", "levels of the glass in the DFT code, once with HSE06 and twice with dielectric-dependent PBE0, 6 runs (98 atoms): 215 to 351 s each on 16 vCPUs (AMD EPYC).", "melt and quench of the insulator on the channel with PET-MAD, 10 runs (278 atoms): 615 to 1,446 s each on 16 vCPUs (AMD EPYC, Intel Xeon).", "r²SCAN relaxation of the stack in the DFT code, 10 runs (374 atoms): 202 to 395 s each on 16 vCPUs (AMD EPYC)."]}